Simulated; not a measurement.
{"formula": "KCuZrTe2S", "space_group": "Cmcm", "property": "Bader charges", "method": {"name": "r²SCAN+rVV10, with Bader's analysis of the density", "program": "our DFT code", "known_error": "In our tests on over 100 crystals, our DFT code's and VASP's mean charges of an element differed by 0.01 e in the median, and by about 0.3 e at most, in perchlorates, where our DFT code's match a calculation with all the electrons."}, "notes": ["A Bader charge is not an oxidation state: in a salt it's usually smaller, and in an alloy it also counts how the atoms share the space.", "Our own script averages the atoms' charges, and gives any maximum of the density on a bond between two like atoms of a non-metal or metalloid to those atoms.", "Electrons between the atoms, as in an electride, count as an atom's unless the density has a maximum there.", "The values leave out spin–orbit coupling.", "The remaining notes are on the crystal's structure and ground state.", "r²SCAN+rVV10 puts Cu's and Ag's filled d levels too high, so such a compound's gap is typically 0.6 to 1.1 eV too narrow, and can close."], "structure": {"cell": {"a": 3.984, "b": 15.178, "c": 10.177}, "sites": [["K", "4c", 0, 0.2765, 0.25], ["Cu", "4c", 0, 0.528, 0.25], ["Zr", "4a", 0, 0, 0], ["Te", "8f", 0, 0.3653, 0.5528], ["S", "4c", 0, 0.9487, 0.25]], "relaxed_in": "r²SCAN+rVV10", "starting_structure": "a calculated one from the Open Quantum Materials Database"}, "values": {"mean_charges_e": {"K": 0.8, "Cu": 0.31, "Zr": 1.9, "Te": -0.93, "S": -1.16}, "mean_basin_volumes_Å3": {"K": 20.5, "Cu": 13.8, "Zr": 14.2, "Te": 39.6, "S": 26.1}}, "ground_state": {"method": "r²SCAN+rVV10", "program": "our DFT code", "energy_above_hull_meV_per_atom": 18, "magnetic_order": "none"}, "run_times": {"this_property": ["Our DFT code, r²SCAN+rVV10 single point with Bader charges (12 atoms, 375 k-points): 19 s on 16 vCPUs (Intel Xeon)."]}}